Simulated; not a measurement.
{"formula": "C24H16Cl2Cu2N2O2", "space_group": "P-1", "property": "band gap under pressure", "method": {"name": "r²SCAN+rVV10, from cells of slightly less and more volume with the shape and atoms relaxed, at 0 K", "program": "dft", "known_error": "In our tests of r²SCAN on nine mostly stiff crystals without moments, the gap's dE/d ln V was on average 1.0 eV from the measured one and its dE/dP 7 meV per GPa, though a soft crystal's error per GPa can be many times that."}, "notes": ["Its molecules, chains or layers are only weakly bound to one another, so the modulus, and any slope per GPa, is rough.", "The remaining notes are on the crystal's structure and ground state.", "r²SCAN binds monovalent Cu in halides too weakly against divalent Cu and the metal, by 0.3 to 0.5 eV for each Cu atom in our tests against measurement. So it makes the real CuCl, CuBr and CuI unstable, and halides with less Cu too stable.", "r²SCAN+rVV10 puts Cu's and Ag's filled d levels too high, so such a compound's gap is typically 0.6 to 1.1 eV too narrow, and can close."], "caution": "Some of these results are doubtful; see the notes after them.", "values": {"gap_slope_with_pressure_meV_per_GPa": 29.4, "gap_slope_with_log_volume_eV": -0.53, "least_direct_gap_slope_with_log_volume_eV": -0.23, "hydrostatic_bulk_modulus_GPa": 18.0}, "structure": {"cell": {"a": 3.651, "b": 11.384, "c": 11.663, "alpha": 88.76, "beta": 80.56, "gamma": 86.59}, "sites": [["N", "2i", 0.044, 0.2911, 0.1251], ["H", "2i", 0.1104, 0.4172, 0.6368], ["H", "2i", 0.1476, 0.9464, 0.1917], ["H", "2i", 0.1794, 0.238, 0.7538], ["H", "2i", 0.1954, 0.9359, 0.5452], ["H", "2i", 0.2623, 0.573, 0.7688], ["H", "2i", 0.39, 0.4231, 0.4286], ["H", "2i", 0.4747, 0.7916, 0.0653], ["H", "2i", 0.4798, 0.9413, 0.3386], ["Cu", "2i", 0.1553, 0.3894, 0.9884], ["C", "2i", 0.1161, 0.1787, 0.147], ["C", "2i", 0.1613, 0.6639, 0.7739], ["C", "2i", 0.2073, 0.7512, 0.6922], ["C", "2i", 0.2662, 0.3406, 0.5965], ["C", "2i", 0.3055, 0.9701, 0.1084], ["C", "2i", 0.3026, 0.2385, 0.6627], ["C", "2i", 0.3131, 0.0887, 0.0727], ["C", "2i", 0.3482, 0.8587, 0.5055], ["C", "2i", 0.381, 0.7562, 0.5721], ["C", "2i", 0.4218, 0.3436, 0.48], ["C", "2i", 0.4894, 0.8829, 0.037], ["C", "2i", 0.5066, 0.861, 0.389], ["O", "2i", 0.0308, 0.8517, 0.7427], ["Cl", "2i", 0.2892, 0.5774, 0.1262]], "relaxed_in": "r²SCAN+rVV10", "starting_structure": "a measured one from the Crystallography Open Database"}, "ground_state": {"method": "r²SCAN+rVV10", "program": "dft", "energy_above_hull_meV_per_atom": 236, "band_gap_eV": 0.94, "magnetic_order": "none"}, "notes_on_the_results": {"notes": ["With 2% less and more volume (steps of 0.02 in ln V), and the shape and atoms relaxed, the pressure changes by +0.39 and −0.33 GPa, which is a bulk modulus of 18.0 GPa. Each 1% of volume changes a by 0.41%, b by 0.26% and c by 0.42%, and the angles too.", "The r²SCAN+rVV10 gap changes by +10 meV when squeezed and by −11 meV when stretched, so dE/d ln V is −0.53 eV and dE/dP is 29.4 meV per GPa.", "The least direct gap changes by +4 meV when squeezed and by −6 meV when stretched, so its dE/d ln V is −0.23 eV and its dE/dP is 12.5 meV per GPa.", "A slope of under 1 eV in the volume is within the method's error, so even its sign is unsure."]}, "run_times": {"this_property": ["r²SCAN+rVV10 relaxation in a fixed cell, 11 runs (48 atoms, 90 k-points): from 25 s (1 step) to 1.8 min (9 steps) on 16 vCPUs (AMD EPYC), summing to 11 min.", "r²SCAN+rVV10 single point with band energies, 3 runs (48 atoms, 56 k-points, bands at 32 k-points): 13 to 18 s each on 16 vCPUs (AMD EPYC), summing to 48 s.", "Together these used 3.3 vCPU-hours."]}}